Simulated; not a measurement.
{"formula": "PdGeS3", "space_group": "C2/m", "property": "Seebeck coefficient against doping and temperature", "of": {"carriers": "electrons"}, "method": {"name": "Boltzmann equation at a constant relaxation time, on r²SCAN's bands with spin–orbit coupling and without rVV10", "program": "The DFT code and BoltzTraP2 26.3.1", "known_error": "In our only tests with gaps over 1 eV in r²SCAN, on three oxides and TiCoSb, whose gaps reach 2.2 eV, it fell short of all 14 measured coefficients, typically by a third. Our checks add no k-points between the lines that a note describes, so a value can occasionally be off by several times what they show, above all where many bands cross near an edge, as in a supercell."}, "notes": ["Each mass is that of one parabolic band with as many electrons and the same conductivity or Seebeck coefficient.", "The values without an axis are for grains of all orientations side by side. In so low a symmetry the axes are the conductivity's principal ones, which are found anew at each doping and temperature.", "While one sign of carrier conducts, the coefficient depends on how the relaxation time changes with energy, and not on its length. The second set of values has scattering in proportion to the density of states, which in doped crystals missed measurements by more, nearly always falling short, and sometimes had the wrong sign.", "The highest power factor is sought among the dopings of 10¹⁷ to 10²¹ per cm³ that give the coefficient the carriers' own sign, and leave the Fermi level within 0.5 eV of the gap.", "Doping only moves the Fermi level in the static crystal's bands, which is crude at 10²¹ per cm³. Phonon drag and polarons are left out, and whether the crystal can be so doped or so heated isn't calculated.", "The remaining notes are on the crystal's structure and ground state.", "The gap in r²SCAN+rVV10 is typically 20 to 30% too narrow, by our tests."], "structure": {"cell": {"a": 14.185, "b": 3.462, "c": 9.102, "beta": 106.76}, "sites": [["Pd", "4i", 0.1137, 0, 0.4724], ["Ge", "4i", 0.4145, 0, 0.1917], ["S", "4i", 0.1289, 0, 0.9679], ["S", "4i", 0.3227, 0, 0.3543], ["S", "4i", 0.4221, 0, 0.7073]], "relaxed_in": "r²SCAN+rVV10", "starting_structure": "a calculated one from the Materials Project"}, "values": {"net_doping_per_cm3": [1e+18, 1e+19, 1e+20, 1e+21], "seebeck_coefficient_microvolt_per_K": {"300 K": [-503, -308, -140, -51], "600 K": [-617, -420, -234, -100], "900 K": [-687, -492, -300, -138]}, "seebeck_coefficient_with_scattering_by_density_of_states_microvolt_per_K": {"300 K": [-441, -246, -80, 3], "600 K": [-534, -337, -150, -17], "900 K": [-596, -399, -206, -48]}, "seebeck_coefficient_by_axis_microvolt_per_K": {"best conducting": {"300 K": [-508, -313, -146, -61], "600 K": [-631, -434, -249, -115], "900 K": [-707, -511, -318, -155]}, "second": {"300 K": [-497, -302, -131, -35], "600 K": [-600, -402, -214, -73], "900 K": [-660, -464, -271, -104]}, "third": {"300 K": [null, null, null, null], "600 K": [null, null, null, null], "900 K": [null, null, null, null]}}, "conductivity_over_relaxation_time_1e18_per_ohm_m_s": {"300 K": [0.051, 0.51, 4.8, 31], "600 K": [0.042, 0.42, 4.0, 29], "900 K": [0.034, 0.34, 3.2, 25]}, "conductivity_over_relaxation_time_by_axis_1e18_per_ohm_m_s": {"best conducting": {"300 K": [0.079, 0.78, 7.6, 59], "600 K": [0.07, 0.7, 6.8, 56], "900 K": [0.06, 0.6, 5.9, 50]}, "second": {"300 K": [0.062, 0.61, 5.6, 29], "600 K": [0.047, 0.47, 4.3, 25], "900 K": [0.034, 0.33, 3.1, 21]}, "third": {"300 K": [null, null, null, null], "600 K": [null, null, null, null], "900 K": [null, null, null, null]}}, "undoped_seebeck_coefficient_microvolt_per_K": {"600 K": -555, "900 K": -418}, "undoped_seebeck_coefficient_with_scattering_by_density_of_states_microvolt_per_K": {"600 K": -804, "900 K": -563}, "undoped_seebeck_coefficient_by_axis_microvolt_per_K": {"best conducting": {"600 K": -881, "900 K": -656}, "second": {"600 K": -618, "900 K": -446}, "third": {"600 K": null, "900 K": null}}, "undoped_conductivity_over_relaxation_time_1e18_per_ohm_m_s": {"600 K": 2e-05, "900 K": 0.0028}, "undoped_conductivity_over_relaxation_time_by_axis_1e18_per_ohm_m_s": {"best conducting": {"600 K": 2.8e-05, "900 K": 0.0043}, "second": {"600 K": 2.1e-05, "900 K": 0.0027}, "third": {"600 K": null, "900 K": null}}, "undoped_carriers_of_each_sign_per_cm3": {"600 K": 330000000000000.0, "900 K": 6.1e+16}, "fermi_level_above_the_conduction_band_bottom_eV": {"300 K": [-0.09, -0.02, 0.06, 0.23], "600 K": [-0.24, -0.12, 0.02, 0.2], "900 K": [-0.42, -0.24, -0.06, 0.17]}, "conductivity_mass_in_electron_masses": {"300 K": [0.55, 0.55, 0.59, 0.91], "600 K": [0.66, 0.67, 0.7, 0.98], "900 K": [0.84, 0.84, 0.87, 1.1]}, "seebeck_mass_in_electron_masses": {"300 K": [1.1, 1.1, 1.2, 1.7], "600 K": [1.3, 1.3, 1.4, 1.8], "900 K": [1.5, 1.5, 1.6, 1.8]}, "highest_power_factor_over_relaxation_time_1e10_W_per_m_K2_s": {"300 K": null, "600 K": 29, "900 K": 48}, "doping_at_that_power_factor_per_cm3": {"300 K": null, "600 K": 7e+20, "900 K": 9e+20}, "seebeck_coefficient_at_that_power_factor_microvolt_per_K": {"300 K": null, "600 K": -116, "900 K": -147}, "gap_of_these_bands_eV": 1.34}, "ground_state": {"method": "r²SCAN+rVV10", "program": "dft", "energy_above_hull_meV_per_atom": 0, "magnetic_order": "none"}, "notes_on_the_results": {"notes": ["The bands have a gap of 1.34 eV, against a gap of 1.35 eV without spin–orbit coupling.", "Within 0.3 eV of their bottom, the conduction bands have minima at a point near k = (0.01, 0.23, −0.5) (2 valleys) and at a point near k = (0.5, 0.24, −0.54) (4 valleys, 0.27 eV higher). Here k is in the reciprocal axes of the conventional cell. Valleys with a barrier of under 15 meV between them count as one. Where two bands cross, the interpolation can make the crossing look like a valley.", "The sums count the calculated bands' states within 1.2 eV of the band edges, with BoltzTraP2's limit on the Fermi function's argument (fd._FD_XMAX) set to 60. For the second set, our script finds the mean squared velocity at each energy in bins of 0.005 meV, on up to eight randomly shifted k-meshes.", "BoltzTraP2 interpolated the bands from 3,495 k-points that symmetry leaves distinct, and misses further points near the edges by about 5 meV. The crystal's lattice planes lie up to 8.7 Å apart, so each k-point near a band edge was put on a line of 16 across the zone, at right angles to those planes. As a check, the sums were repeated with lines of half as many, and with a Fourier series that is smoother from one line to the next, each time with other random shifts. That changes the given tables of Seebeck coefficients and conductivities by 5% or less, with a coefficient's size taken as at least 86 μV/K and at most 500. Any that it changes by over 5%, or doesn't give, is null, as is an axis's coefficient wherever its conductivity is. So is any mass or power factor that rests on one, or itself changes by over 10%, or whose best doping isn't settled.", "The undoped values hang on the gap, and the coefficient above all on the assumption that electrons and holes have the same relaxation time. At 600 and 900 K they hold only for a perfect crystal, since a real one's defects can outnumber so few carriers. At 300 K so few carriers cross the gap that they aren't given."]}, "run_times": {"this_property": ["r²SCAN single point, 2 runs (10 atoms): 12 s (60 k-points) and 22 s (225 k-points) on 4 vCPUs (AMD EPYC).", "r²SCAN single point with band energies (10 atoms, 60 k-points, bands at 104 k-points): 7 s on 16 vCPUs (AMD EPYC).", "r²SCAN single point with band energies, 2 runs (10 atoms, 60 k-points): 12 s (bands at 56 k-points) and 12 s (bands at 52 k-points) on 4 vCPUs (AMD EPYC).", "r²SCAN+SOC single point with band energies, 3 runs (10 atoms, 60 k-points): from 17 s (bands at 64 k-points) to 35 s (bands at 187 k-points) on 16 vCPUs (AMD EPYC), summing to 70 s.", "r²SCAN+SOC single point with band energies, 13 runs (10 atoms, 60 k-points): from 42 s to 2.6 min (both of those: bands at 247 k-points) on 16 vCPUs (Intel Xeon), summing to 15 min.", "BoltzTraP2, band interpolation and Boltzmann transport, 3 runs (10 atoms, 10 bands): from 28 s (1,755 irreducible k-points) to 86 s (3,495 irreducible k-points) on 4 vCPUs (AMD EPYC), summing to 3.2 min.", "BoltzTraP2, band interpolation and search for valleys (10 atoms, 10 bands, 292 irreducible k-points): 3 s on 4 vCPUs (Intel Xeon).", "Together these used 4.7 vCPU-hours."]}}